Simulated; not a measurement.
{"formula": "K3La2AcSe6", "space_group": "C2/m", "property": "refractive index and optical absorption", "method": {"name": "r²SCAN+rVV10 by independent particles, moved to HSE06's gap, without excitons, local fields, phonons or spin–orbit coupling", "program": "dft", "known_error": "In our tests on 54 crystals with direct gaps over 1.2 eV, it missed the refractive index measured below the gap by 3% on average, while Abbe numbers were about a quarter too high, and absorption near the edge was often only half the measured."}, "notes": ["r²SCAN+rVV10 misplaces the f levels of La, so the transitions from or to them are unreliable.", "The onsets share the error of HSE06's gap. In our tests on 150 semiconductors to which it gave 1 to 4 eV, HSE06 missed the measured gap by 0.3 eV on average, and was up to about 1 eV too narrow in ionic ones.", "Coordinates of k are in the reciprocal axes of the conventional cell.", "The remaining notes are on the crystal's structure and ground state.", "The gap in r²SCAN+rVV10 is typically 20 to 30% too narrow, by our tests.", "With spin–orbit coupling a gap in r²SCAN+rVV10 is usually too narrow, so it needn't be nearer the real one than the gap without."], "caution": "Some of these results are doubtful; see the notes after them.", "values": {"refractive_index_at_long_wavelengths": 2.22, "electronic_permittivity": 4.93, "refractive_index_at_589_nm": 2.35, "refractive_index_at_589_nm_by_polarisation": {"perpendicular to the ab plane": 2.25, "along b": 2.41, "along a": 2.41}, "birefringence_at_long_wavelengths": 0.121, "birefringence_at_589_nm": 0.157, "abbe_number": 12, "onset_of_direct_absorption_at_1_per_μm_eV": 3.41, "onset_above_band_gap_eV": 0.33, "onset_of_direct_absorption_at_10_per_μm_eV": 3.53, "direct_absorption_at_589_nm_per_μm": 0, "efficiency_of_an_ideal_solar_cell_0.5_μm_thick_by_direct_absorption_percent": 1.5}, "structure": {"cell": {"a": 7.728, "b": 13.386, "c": 7.975, "beta": 108.86}, "sites": [["K", "2a", 0, 0, 0], ["K", "4g", 0, 0.3341, 0], ["La", "4h", 0, 0.1668, 0.5], ["Ac", "2d", 0, 0.5, 0.5], ["Se", "4i", 0.232, 0, 0.718], ["Se", "8j", 0.243, 0.3297, 0.7179]], "relaxed_in": "r²SCAN+rVV10", "starting_structure": "a calculated one from the Alexandria database"}, "ground_state": {"method": "r²SCAN+rVV10", "program": "dft", "energy_above_hull_meV_per_atom": 2, "magnetic_order": "none"}, "notes_on_the_results": {"notes": ["Every transition is moved up by 0.46 eV, which makes the least direct gap 3.29 eV, as in HSE06. The band gap in HSE06 is 3.09 eV, and without phonons nothing is absorbed between the two.", "The transition across r²SCAN+rVV10's least direct gap, at the zone-boundary point k = (0.5, 0.5, −0.5), is forbidden or nearly so: its Kane energy 2|p|²/m is under 0.01 eV. The first transition at that point whose mean Kane energy is 1 eV or more lies 0.13 eV higher.", "The polarisations' onsets lie close together: their spread, from where one reaches 1 per μm to where all do, is 0.06 eV.", "Up to 10 eV, the mean ε₂, smoothed by 0.1 eV, has peaks of 5.7 at 4.1 eV, 5.9 at 4.6 eV and 8.1 at 6.7 eV.", "Sunlight (AM1.5G) offers 1.4 mA/cm² above the band gap of 3.09 eV, of which a film 500 nm thick on a mirror, with no reflection at its front, absorbs 0.6 by direct transitions. With only the radiative loss of a perfect absorber with that gap, a film's efficiency would be 1.5%.", "Spin–orbit coupling, which is left out, narrows the least direct gap by 0.06 eV, and may move the onsets by as much."]}, "run_times": {"this_property": ["HSE06 single point with band energies (12 atoms, 3×3×3 k-mesh, bands at 7 k-points): 40 s on 32 vCPUs (Intel Xeon).", "r²SCAN+rVV10 single point with independent-particle optics, 2 runs (12 atoms, 45 k-points): 85 s (1 k-point for the optics, 64 empty bands) and 23 min (104 empty bands, k·p interpolation between the k-points) on 4 vCPUs (Intel Xeon).", "Together these used 2.0 vCPU-hours."]}}